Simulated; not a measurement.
{"formula": "CaAg8Bi3", "space_group": "P3m1", "property": "plasma frequency and Fermi velocity", "method": {"name": "r²SCAN", "program": "The DFT code and BoltzTraP2 26.3.1", "known_error": "In our tests on 28 metals, its plasma frequencies missed the measured ones by 13% in the median and were mostly too high, most of all in the magnets Fe and FeSn, at 1.7 and 2.6 times the measured."}, "notes": ["BoltzTraP2 interpolated the bands from 264 irreducible k-points. The sums over the Fermi surface are at 300 K, without spin–orbit coupling. The plasma frequency is Drude's, unscreened. All electrons are taken to have one mean free path λ, which isn't calculated. Correlations that make electrons heavier are left out."], "structure": {"cell": {"a": 5.698, "c": 9.248}, "sites": [["Ca", "1a", 0, 0, 0], ["Ag", "1b", "1/3", "2/3", 0.0603], ["Ag", "1b", "1/3", "2/3", 0.5602], ["Ag", "3d", 0.1651, 0.8349, 0.3117], ["Ag", "3d", 0.5011, 0.4989, 0.8116], ["Bi", "1a", 0, 0, 0.622], ["Bi", "1c", "2/3", "1/3", 0.1099], ["Bi", "1c", "2/3", "1/3", 0.518]], "relaxed_in": "r²SCAN", "starting_structure": "a calculated one from the Alexandria database"}, "values": {"plasma_frequency_eV": 2.99, "rms_fermi_velocity_1e5_m_per_s": 5.32, "resistivity_times_mean_free_path_1e-16_ohm_m2": 30.8, "lowest_plasma_frequency_eV": 2.59, "highest_plasma_frequency_eV": 3.17, "resistivity_times_mean_free_path_along_best_axis_1e-16_ohm_m2": 27.5, "resistivity_times_mean_free_path_along_worst_axis_1e-16_ohm_m2": 40.4}, "ground_state": {"method": "r²SCAN", "program": "dft", "energy_above_hull_meV_per_atom": 98, "magnetic_order": "none"}, "notes_on_the_results": {"notes": ["The plasma frequency is 3.17 eV in the ab plane and 2.59 along c, with a root mean square of 2.99. On their own k-mesh, these sums have 0.26 states per eV and atom at the Fermi level.", "The resistivity times λ is 27.5 × 10⁻¹⁶ Ω m² in the ab plane and 40.4 along c, with a harmonic mean of 30.8."]}, "run_times": {"this_property": ["r²SCAN single point with band energies, 5 runs (12 atoms, 240 k-points): from 11 s (bands at 40 k-points) to 52 s (bands at 320 k-points) on 16 vCPUs, summing to 2.9 min.", "BoltzTraP2, band interpolation and Boltzmann transport, 3 runs (12 atoms): from 2 s (4 bands, 40 irreducible k-points) to 4 s (4 bands, 264 irreducible k-points) on 4 vCPUs (Intel Xeon), summing to 9 s.", "Together these used 47 vCPU-minutes."]}}